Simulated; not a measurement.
{"formula": "KIn(SeO4)2", "space_group": "R-3", "property": "band gap", "method": {"name": "HSE06, without phonons or spin–orbit coupling, but for the values that name the coupling", "program": "dft", "known_error": "In our tests on crystals other than halides to which it gave 4 to 6 eV, HSE06 missed 14 measured band gaps by 0.4 eV on average, nearly always too narrow, and 28 edges of absorption by as much, either way."}, "notes": ["Coordinates of k are in the reciprocal axes of the conventional cell."], "structure": {"cell": {"a": 5.069, "c": 24.292}, "sites": [["K", "3a", 0, 0, 0], ["In", "3b", 0, 0, 0.5], ["Se", "6c", 0, 0, 0.2425], ["O", "6c", 0, 0, 0.3089], ["O", "18f", 0.0086, 0.3125, 0.2197]], "relaxed_in": "r²SCAN", "starting_structure": "a calculated one from the Alexandria database"}, "values": {"band_gap_eV": 4.92, "gap_type": "indirect", "valence_top_at": "zone-boundary point k = (0, 0, 1.5)", "conduction_bottom_at": "Γ", "least_direct_gap_eV": 5.08, "least_direct_gap_at": "Γ", "band_gap_with_spin_orbit_eV": 4.91}, "ground_state": {"method": "r²SCAN", "program": "dft", "energy_above_hull_meV_per_atom": 0, "band_gap_eV": 3.69, "magnetic_order": "none"}, "notes_on_the_results": {"notes": ["The gap with spin–orbit coupling is HSE06's, less the 0.01 eV that the coupling takes from the gap in r²SCAN on this structure."]}, "run_times": {"this_property": ["HSE06 single point with band energies (12 atoms, 32 k-points, bands at 1 k-point): 12 s on 16 vCPUs (Intel Xeon).", "r²SCAN+SOC single point with band energies (12 atoms, 49 k-points, with a search for the band edges over many further k-points): 14 s on 16 vCPUs (Intel Xeon).", "Together these used 6.9 vCPU-minutes.", "Of these, the runs added for a study of the band edges with spin–orbit coupling (methods run: r²SCAN+SOC) used 3.7 vCPU-minutes.", "A calculation may also rest on runs that weren't added for it."]}}